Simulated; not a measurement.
{"formula": "CaSn(AsO4)2", "space_group": "C2/m", "property": "Seebeck coefficient against doping and temperature", "of": {"carriers": "holes"}, "method": {"name": "Boltzmann equation at a constant relaxation time, on r²SCAN's bands with spin–orbit coupling", "program": "The DFT code and BoltzTraP2 26.3.1", "known_error": "In our only tests with gaps over 1 eV in r²SCAN, on three oxides and TiCoSb, whose gaps reach 2.2 eV, it fell short of all 14 measured coefficients, typically by a third."}, "notes": ["BoltzTraP2 interpolated the bands from 255 k-points that symmetry leaves distinct, and misses further points near the edges by about 1 meV.", "Each mass is that of one parabolic band with as many holes and the same conductivity or Seebeck coefficient.", "While one sign of carrier conducts, the coefficient depends on how the relaxation time changes with energy, and not on its length. The second set of values has scattering in proportion to the density of states, which in doped crystals missed measurements by more, nearly always falling short, and sometimes had the wrong sign.", "Doping only moves the Fermi level in the static crystal's bands, which is crude at 10²¹ per cm³. Phonon drag and polarons are left out, and whether the crystal can be so doped or so heated isn't calculated.", "The remaining notes are on the crystal's structure and ground state.", "The gap in r²SCAN is typically 20 to 30% too narrow, by our tests."], "caution": "Some of these results are doubtful; see the notes after them.", "values": {"net_doping_per_cm3": [1e+18, 1e+19, 1e+20, 1e+21], "seebeck_coefficient_microvolt_per_K": {"300 K": [696, 498, 302, 118], "600 K": [761, 562, 364, 167], "900 K": [791, 593, 394, 196]}, "seebeck_coefficient_with_scattering_by_density_of_states_microvolt_per_K": {"300 K": [626, 428, 240, 95], "600 K": [736, 538, 342, 161], "900 K": [786, 587, 390, 199]}, "seebeck_coefficient_by_axis_microvolt_per_K": {"best conducting": {"300 K": [707, 509, 313, 130], "600 K": [775, 577, 378, 182], "900 K": [804, 606, 407, 208]}, "second": {"300 K": [676, 478, 281, 88], "600 K": [718, 520, 321, 114], "900 K": [737, 538, 339, 132]}, "third": {"300 K": [642, 444, 248, 76], "600 K": [709, 511, 313, 117], "900 K": [755, 557, 359, 168]}}, "conductivity_over_relaxation_time_1e18_per_ohm_m_s": {"300 K": [0.01, 0.1, 1.0, 9.1], "600 K": [0.0084, 0.084, 0.83, 7.6], "900 K": [0.0072, 0.072, 0.71, 6.7]}, "conductivity_over_relaxation_time_by_axis_1e18_per_ohm_m_s": {"best conducting": {"300 K": [0.021, 0.21, 2.1, 20], "600 K": [0.019, 0.19, 1.9, 18], "900 K": [0.017, 0.17, 1.7, 17]}, "second": {"300 K": [0.0091, 0.091, 0.89, 7.0], "600 K": [0.0058, 0.058, 0.57, 4.5], "900 K": [0.004, 0.039, 0.39, 3.2]}, "third": {"300 K": [0.0009, 0.009, 0.083, 0.5], "600 K": [0.00048, 0.0048, 0.046, 0.35], "900 K": [0.00033, 0.0033, 0.032, 0.27]}}, "fermi_level_below_the_valence_band_top_eV": {"300 K": [-0.14, -0.08, -0.02, 0.06], "600 K": [-0.34, -0.22, -0.1, 0.03], "900 K": [-0.56, -0.38, -0.2, -0.01]}, "conductivity_mass_in_electron_masses": {"300 K": [2.7, 2.7, 2.8, 3.1], "600 K": [3.4, 3.4, 3.4, 3.7], "900 K": [3.9, 3.9, 4.0, 4.2]}, "seebeck_mass_in_electron_masses": {"300 K": [4.8, 4.8, 4.8, 4.4], "600 K": [4.0, 4.0, 3.9, 3.6], "900 K": [3.3, 3.3, 3.3, 3.1]}, "highest_power_factor_over_relaxation_time_1e10_W_per_m_K2_s": {"300 K": 14, "600 K": 22, "900 K": 25}, "doping_at_that_power_factor_per_cm3": {"300 K": 5e+20, "600 K": 8e+20, "900 K": 1e+21}, "seebeck_coefficient_at_that_power_factor_microvolt_per_K": {"300 K": 168, "600 K": 184, "900 K": 196}, "gap_of_these_bands_eV": 3.18}, "structure": {"cell": {"a": 8.125, "b": 5.541, "c": 7.226, "beta": 91.38}, "sites": [["Ca", "2a", 0, 0, 0], ["Sn", "2c", 0, 0, 0.5], ["As", "4i", 0.3638, 0, 0.7288], ["O", "4i", 0.2466, 0, 0.5331], ["O", "4i", 0.2788, 0, 0.9328], ["O", "8j", 0.0157, 0.2465, 0.2842]], "relaxed_in": "r²SCAN", "starting_structure": "a calculated one, made by putting other elements into a structure from the Materials Project or the Crystallography Open Database and relaxing it with the learned potential PET-OMat"}, "ground_state": {"method": "r²SCAN", "program": "dft", "energy_above_hull_meV_per_atom": 36, "magnetic_order": "none"}, "notes_on_the_results": {"notes": ["The bands have a gap of 3.18 eV, against a gap of 3.18 eV without spin–orbit coupling.", "Within 0.3 eV of their top, the valence bands have maxima at the zone-boundary point k = (0, 0, 0.5) (one valley) and at the zone-boundary point k = (1, 0, 0) (one valley, 0.03 eV lower). Here k is in the reciprocal axes of the conventional cell. Valleys with a barrier of under 15 meV between them count as one.", "The values without an axis are for grains of all orientations side by side. In so low a symmetry the axes are the conductivity's principal ones, which are found anew at each doping and temperature. It can conduct under 5% as well along the third as it does at best, so the coefficient there is of little use.", "The highest power factor is sought among the dopings of 10¹⁷ to 10²¹ per cm³ that give the coefficient the carriers' own sign, and leave the Fermi level within 0.5 eV of the gap. At 900 K it is still rising at one of those limits."]}, "run_times": {"this_property": ["r²SCAN+SOC single point with band energies, 3 runs (12 atoms, 64 k-points): from 12 s (bands at 46 k-points) to 47 s (bands at 173 k-points) on 16 vCPUs (Intel Xeon), summing to 80 s.", "BoltzTraP2, band interpolation and Boltzmann transport (12 atoms, 7 bands, 255 irreducible k-points): 6 s on 4 vCPUs (AMD EPYC).", "BoltzTraP2, band interpolation and search for valleys (12 atoms, 7 bands, 255 irreducible k-points): 3 s on 4 vCPUs (AMD EPYC).", "Together these used 22 vCPU-minutes."]}}